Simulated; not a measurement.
{"formula": "CuSeO4", "space_group": "P-1", "property": "magnetic ordering temperature, exchange couplings and magnons", "method": {"name": "r²SCAN+U (U = 3 eV on Cu) fit to collinear orders' energies, with a classical Monte Carlo", "program": "The DFT code and UppASD 6.0.2", "known_error": "Our tests had too few crystals with such spins to give its error."}, "notes": ["These values belong to the calculated collinear order, which may well not be the real one, and another order would have others.", "The couplings are from the energies of collinear orders, with the relaxed crystal held. 27 runs were made, in cells of up to 24 atoms. The k-meshes have 32 to 75 points.", "Without a U, this fit gave KCuF₃ five times its measured temperature, so with spins on Cu its temperatures may be far too high.", "The model leaves out anisotropy, which can hold a collinear order against a small gain.", "The Curie–Weiss temperature is much rougher than an ordering temperature, and can have the wrong sign where couplings compete.", "A coupling's neighbours are the number of such pairs that an atom of its first site has, on average.", "With the same couplings, quantum spins S would have mean-field and Curie–Weiss temperatures (S + 1)/S times as large as these classical ones.", "With a U the couplings and magnons may still be too strong. Classical spins order too low, which can hide that in the temperature.", "An element's sites are numbered as they come in the structure.", "The remaining notes are on the crystal's structure and ground state.", "In our tests on ten oxides and oxychlorides of divalent Cu, the gap in r²SCAN with a U missed measured ones by 0.4 eV on average, and was from 1.0 too narrow to 0.4 too wide.", "r²SCAN+U can choose the wrong magnetic order, or give one to a crystal that really has none."], "caution": "Some of these results are doubtful; see the notes after them.", "structure": {"cell": {"a": 4.822, "b": 5.077, "c": 7.353, "alpha": 70.45, "beta": 84.65, "gamma": 76.21}, "sites": [["Cu", "1a", 0, 0, 0], ["Cu", "1f", 0.5, 0, 0.5], ["Se", "2i", 0.0805, 0.6076, 0.7275], ["O", "2i", 0.1807, 0.2539, 0.7839], ["O", "2i", 0.1837, 0.6969, 0.9023], ["O", "2i", 0.2431, 0.7476, 0.5228], ["O", "2i", 0.2683, 0.2967, 0.2968]], "relaxed_in": "r²SCAN+U (U = 3 eV on Cu)", "starting_structure": "a calculated one from the Alexandria database"}, "values": {"neel_temperature_K": 8.1, "mean_field_temperature_K": 17, "curie_weiss_temperature_K": -4.9, "model_keeps_the_order": false, "magnon_bandwidth_meV": null, "mean_spins_with_what_they_induce_μB": {"Cu1": 1.0, "Cu2": 1.0}, "chief_couplings": [{"pair": "Cu1–Cu2", "distance_Å": 4.2, "neighbours": 2, "spins": "parallel", "J_meV": 0.13}, {"pair": "Cu1–Cu2", "distance_Å": 4.58, "neighbours": 2, "spins": "parallel", "J_meV": 0.31}, {"pair": "Cu1–Cu2", "distance_Å": 5.33, "neighbours": 2, "spins": "opposed", "J_meV": 0.42}, {"pair": "Cu1–Cu2", "distance_Å": 6.07, "neighbours": 2, "spins": "opposed", "J_meV": -1.64}, {"pair": "Cu2–Cu2", "distance_Å": 4.82, "neighbours": 2, "spins": "parallel", "J_meV": 0.66}, {"pair": "Cu2–Cu2", "distance_Å": 5.08, "neighbours": 2, "spins": "opposed", "J_meV": -0.02}, {"pair": "Cu2–Cu2", "distance_Å": 6.11, "neighbours": 2, "spins": "opposed", "J_meV": 0.07}, {"pair": "Cu1–Cu1", "distance_Å": 5.08, "neighbours": 2, "spins": "opposed", "J_meV": -0.39}, {"pair": "Cu1–Cu1", "distance_Å": 8.41, "neighbours": 2, "spins": "parallel", "J_meV": -0.01}]}, "measured": ["Measured on CuO4Se (Pnma): Néel temperature 34 K (on a powder)."], "ground_state": {"method": "r²SCAN+U", "program": "dft", "energy_above_hull_meV_per_atom": 28, "magnetic_order": "antiferromagnetic"}, "notes_on_the_results": {"notes": ["They are fitted to E = −Σ J e·e over pairs of unit vectors, so a positive J favours parallel spins. There are 16 couplings, out to 8.4 Å, which take in those of longer bonds. Of the couplings, 7 are too small to tell from none, and taken as none. The fit has no separate term for 7 bonds within that reach, the shortest at 7.08 Å, so their couplings are either missing or taken in by others. The fit misses the energies by 0.00 meV per spin, where those energies span 5.0 meV per spin.", "All of one atom's couplings add up to: Cu1 +4.08, Cu2 +4.55 meV. In such a sum each counts as positive where it favours this order. In the model, parallel spins lie 2.8 meV per spin above this order, with the structure held.", "Cooled in UppASD, the model ends in a spiral or canted state, 0.02 meV per spin below this order. That gain is 1.0% of the cooled state's energy. In that state the Cu2–Cu2 pairs at 4.82 Å that are parallel in this order have a mean cosine of +0.57, and the Cu1–Cu2 pairs at 5.33 Å that are opposed in this order have a mean cosine of −0.38.", "In a classical Monte Carlo (UppASD) the cooled state orders at 8.1 K, against 17 K in mean field. That state isn't the collinear order that was calculated, but is nearly level with it and has no net moment either, so its temperatures are taken for the crystal's.", "The remaining notes are on the crystal's structure and ground state.", "The crystal's relaxation moved far from the starting structure.", "The crystal lies 28 meV per atom above another structure of this formula, one from the Materials Project in space group Pnma."]}, "run_times": {"this_property": ["r²SCAN+U single point, 25 runs (24 atoms, spin-polarised): from 10 s (45 k-points) to 20 s (32 k-points) on 16 vCPUs (AMD EPYC), summing to 6.4 min.", "r²SCAN+U single point, 2 runs (12 atoms, 75 k-points, spin-polarised): 20 to 22 s each on 4 vCPUs (AMD EPYC).", "UppASD, classical Heisenberg Monte Carlo temperature scan with the model's ground state (4 spins and 26 couplings per cell, supercells of some thousands of spins): 63 s on 16 vCPUs (AMD EPYC).", "Together these used 2.0 vCPU-hours."]}}